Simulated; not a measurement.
{"property": "core-level binding energies and their shifts (XPS)", "surface": "hydroxylated α-Al₂O₃(0001), with 15.3 bridging OH per nm²", "species": "What this step leaves on the surface.", "step": "Later ligand exchange, on hydroxylated α-Al₂O₃(0001), with 15.3 bridging OH per nm²: first GaMe₃ binds at O–H and loses Me as CH₄; and in this step the grafted group loses Me as CH₄ to another O–H", "equation": "O–H* + O–GaMe₂* → (O)₂GaMe* + CH₄", "notation": "A star marks what is bound to the surface. The atoms before a grafted atom count the surface's hydrogens that its ligands have taken, and it may be bonded to more. Me is methyl.", "molecules": ["GaMe₃, trimethylgallium (TMGa)", "CH₄, methane"], "structure_from": "r²SCAN+rVV10 in our DFT code relaxed it, after a search with a learned potential. In that functional the step's energy is -0.85 eV, where a negative one is downhill. That doesn't show that the step occurs, and the product may have lower forms.", "series": ["Core levels after a step on several surfaces: first GaMe₃ binds at X–H and loses Me as CH₄; and in this step the grafted group loses Me as CH₄ to another X–H, changing the surface", "Core levels after a step on hydroxylated α-Al₂O₃(0001), with 15.3 bridging OH per nm²: first MMe₃ binds at O–H and loses Me as CH₄; and in this step the grafted group loses Me as CH₄ to another O–H, changing the central atom M", "Core levels after a step on hydroxylated α-Al₂O₃(0001), with 15.3 bridging OH per nm²: first GaL₃ binds at O–H and loses L as HL; and in this step the grafted group loses L as HL to another O–H, changing the ligand L", "Core levels after a step on hydroxylated α-Al₂O₃(0001), with 15.3 bridging OH per nm²: GaMe₃ loses one Me after another, the first as it arrives from the gas, changing the number of ligands already lost"], "slab": "The slab was cut from the bulk crystal, with 4 Al–O₃–Al layers, of which the lowest is held. Each outer Al was replaced by three H. Its back is bare and relaxed. Here its cell has 49 Al, 84 O, 22 H, Ga and C in all, on 1.37 nm², which makes 0.73 of the added species per nm².", "definition": "A binding energy is the energy that takes one electron out of that atom's core shell, with the other electrons relaxed and the nuclei held, as in the main line of an X-ray photoelectron spectrum (XPS). It counts from the clean face's vacuum level, with the substrate's own lines held where they are on the clean face, as spectra are aligned in practice. A measured spectrum counts from the sample's Fermi level, and so lies several eV lower, so it's the distances between the lines here, the substrate's included, that compare with one. A shift is this line less the other, so that a positive one is a higher binding energy. Its initial-state part is the change in the depth of the shell's Kohn–Sham level without a hole, and its final-state part is the rest, which is negative where the hole is better screened. Satellites, multiplets and vibrations are left out.", "method": "Plane-wave PAW DFT in VASP 6.6.1, in r²SCAN, HSE06 and PBEsol, all on that one structure, with a cutoff of 450 eV, real-space projectors, Gaussian smearing of 0.05 eV, the Γ point, and the Coulomb kernel cut off across the vacuum. The PAW files are Al_GW, O, H, Ga_d and C. Each energy is the difference of two self-consistent total energies, with and without the hole (ΔSCF). The hole is spherical and has no spin, and the rest of the core is frozen. The runs have no spin. The electron leaves the slab. Our own classical correction turns the thin slab, with a hole in every cell, into a thick solid with one hole. It treats the hole as a charge in a layered dielectric (after Komsa and Pasquarello, Phys. Rev. Lett. 110, 095505, 2013), whose permittivity is the slab's own answer to a field in r²SCAN. With a hole the bands' fillings are held, with few or no empty bands, so VASP's warnings of too few bands and of their order are expected. The energy is minimised until a step gains under 3 meV, or for at most 16 steps (twice, if those still gain over 30), in PBEsol from the ground state's orbitals, and then in each other functional from the last one's. That aims at the state which grows out of the ground state, though where the hole pulls an empty level down, electrons can drift into it. Charges are Bader's, from critic2, and count the hole's own. They're only a rough guide to a shift, since a hole makes its atom's basin swell, and the border between two atoms of one element moves easily. So a species' gain of Bader electrons overstates what the hole draws from the slab, most of all where its atom is bonded to the surface. A bond here is a distance within about 0.4 Å of the sum of two covalent radii.", "scale": "The calculation gives only differences, so each functional is made to match one measured line of each element, which no shift depends on: Ga 2p3/2 at 1116.4 eV from the Fermi level in gallium (as given by the X-Ray Data Booklet), with HSE06 made to match r²SCAN on GaMe3 gas instead; C 1s at 290.84 eV in CH4 gas (as given by Wang and Chong, 2025); O 1s at 539.9 eV in H2O gas (as given by Ozaki et al., 2016); Al 2p3/2 at 72.7 eV from the Fermi level in aluminium (as given by Preobrajenski et al., 2021), with HSE06 made to match r²SCAN on AlCl3 gas instead. ", "known_errors": "Our lab check was on OH, water and small molecules on oxides, half of them on TiO₂. r²SCAN missed 14 measured shifts between two lines of one element in one sample by 0.30 eV on average, or 11% of their mean size (HSE06 by 0.31 eV and PBEsol by 0.29 eV), and by 1.1 at most, and had the right sign in 14 of the 14 of 0.2 eV or more. It missed 4 distances between lines of unlike elements by 0.34 eV on average, or 0.16% (HSE06 by 0.26 eV and PBEsol by 0.53 eV), and by 0.5 at most. That met our own marks. It had no case like this one, with such a species on this sort of substrate, so these values' errors may be larger. The scale of Ga and Al is set in a metallic crystal, and carries over to other materials less well. On such scales r²SCAN's binding energies of gases were off from measurements by -0.1 to +0.1 eV for Sn, -1.2 to -0.3 eV for Ti, -1.1 to -0.3 eV for Cr, +0.3 to +0.4 eV for Fe and +0.2 to +0.9 eV for Co (at most 0.3%), and no other element was tested. A distance between such a line and another element's has that error too, and shifts between like compounds should be surer. On the molecules by which we chose the PAW files, r²SCAN's shifts differed on average from those of all-electron PySCF, whose whole core relaxes, by 0.04 eV for Ga (2%; 4 molecules; 0.29 eV in the final-state part alone), 0.05 eV for C (1%; 10 molecules; 0.03 eV in the final-state part alone), 0.03 eV for O (2%; 8 molecules; 0.05 eV in the final-state part alone) and 0.15 eV for Al (6%; 6 molecules; 0.09 eV in the final-state part alone). In tests on a few insulators and semiconductors, a line moved by 0.03 eV on average and 0.16 at most with the holes twice as far apart, at the same coverage (21 holes, in PBEsol); by 0.03 eV on average and 0.10 at most with a thicker slab (9 holes, in PBEsol); by 0.01 eV on average and 0.08 at most with a finer k-mesh (15 holes, in PBEsol); by 0.03 eV on average and 0.13 at most with a cutoff of 600 eV and exact projectors (9 holes, in r²SCAN). Between our thin slabs of one compound, the distance of the substrate's own lines from each other varies by up to about 0.4 eV (0.7 in SrTiO₃). No shift of a surface species from a free molecule was checked against measurements, and such a one also has the error of the face's vacuum level. The lines are for this coverage, and include the field of the species in the other cells. In three PBEsol tests outside metals, a quarter of the coverage moved a line by 0.14 to 0.37 eV, or 14 to 27% of the species' change to the vacuum level. A line also depends on its structure: bonds 0.02 Å shorter moved one molecule's Hf 4f by 0.22 eV.", "substrate": {"about": "Its own lines are of a hole on one atom near the clean slab's middle, which is only 4 Å under its outermost atoms, moved by their initial-state shifts to the mean of that element's atoms there.", "binding_energy_eV": {"Al 2p3/2": {"r²SCAN": 77.52, "HSE06": 77.42, "PBEsol": 77.28}, "O 1s": {"r²SCAN": 534.24, "HSE06": 534.16, "PBEsol": 534.34}}, "standard_deviation_of_those_atoms'_levels_in_r²SCAN_eV": {"Al": 0.13, "O": 0.04}, "electronic_permittivity_in_the_slab's_middle_in_r²SCAN": 3.2, "change_of_the_vacuum_level_from_the_clean_face's_in_r²SCAN_eV": 0.21}, "lines": [{"line": "Ga 2p3/2", "atom": "Ga1", "which_is": "Ga in CH3Ga, bonded to C, and to 3 O of the surface", "atoms_like_it_with_itself": 1, "bond_lengths_ang": {"C": [1.95], "surface O": [1.8, 1.82, 1.99]}, "height_over_the_clean_face's_outermost_heavy_atom_ang": 0.8, "binding_energy_eV": {"r²SCAN": 1121.21, "HSE06": 1121.25, "PBEsol": 1121.07}, "shifts": [{"from": "free GaMe3's Ga bonded to 3 C", "eV": {"r²SCAN": -1.95, "HSE06": -1.91, "PBEsol": -2.0}, "initial-state_part_in_r²SCAN_eV": -1.33, "final-state_part_in_r²SCAN_eV": -0.62}], "in_r²SCAN": {"bader_charge_without_and_with_the_hole_e": [1.71, 2.08], "species'_gain_of_bader_electrons_with_the_hole": 0.38, "correction_for_the_hole's_images_already_included_eV": 2.3}}, {"line": "C 1s", "atom": "C2", "which_is": "C in CH3Ga, bonded to 3 H and Ga", "atoms_like_it_with_itself": 1, "bond_lengths_ang": {"H": [1.09, 1.09, 1.09], "Ga": [1.95]}, "height_over_the_clean_face's_outermost_heavy_atom_ang": 2.7, "binding_energy_eV": {"r²SCAN": 288.49, "HSE06": 288.51, "PBEsol": 288.56}, "shifts": [{"from": "free GaMe3's C bonded to 3 H and Ga", "eV": {"r²SCAN": -1.09, "HSE06": -1.09, "PBEsol": -1.12}, "initial-state_part_in_r²SCAN_eV": -0.32, "final-state_part_in_r²SCAN_eV": -0.77}], "in_r²SCAN": {"bader_charge_without_and_with_the_hole_e": [-0.39, -1.2], "species'_gain_of_bader_electrons_with_the_hole": 0.2, "correction_for_the_hole's_images_already_included_eV": 2.55}}, {"line": "O 1s", "atom": "O3", "which_is": "surface O bonded to H and 2 Al, and to Ga of the species", "atoms_like_it_with_itself": 1, "bond_lengths_ang": {"H": [0.96], "Al": [1.89, 2.08], "species Ga": [1.99]}, "height_over_the_clean_face's_outermost_heavy_atom_ang": 0.1, "binding_energy_eV": {"r²SCAN": 536.98, "HSE06": 536.92, "PBEsol": 536.93}, "shifts": [{"from": "the substrate's own line", "eV": {"r²SCAN": 2.74, "HSE06": 2.76, "PBEsol": 2.59}, "initial-state_part_in_r²SCAN_eV": 2.14, "final-state_part_in_r²SCAN_eV": 0.6}], "in_r²SCAN": {"bader_charge_without_and_with_the_hole_e": [-1.43, -0.89], "correction_for_the_hole's_images_already_included_eV": 2.21}}, {"line": "O 1s", "atom": "O4", "which_is": "surface O bonded to 2 Al, and to Ga of the species", "atoms_like_it_with_itself": 2, "bond_lengths_ang": {"Al": [1.78, 1.88], "species Ga": [1.8]}, "height_over_the_clean_face's_outermost_heavy_atom_ang": 0.0, "binding_energy_eV": {"r²SCAN": 534.01, "HSE06": 533.95, "PBEsol": 534.15}, "shifts": [{"from": "the substrate's own line", "eV": {"r²SCAN": -0.23, "HSE06": -0.21, "PBEsol": -0.19}, "initial-state_part_in_r²SCAN_eV": -0.41, "final-state_part_in_r²SCAN_eV": 0.18}], "in_r²SCAN": {"bader_charge_without_and_with_the_hole_e": [-1.5, -0.87], "range_of_the_like_atoms'_initial-state_shifts_from_this_one_eV": [0.0, 0.15], "correction_for_the_hole's_images_already_included_eV": 2.2}}], "agreement_of_the_functionals": {"shifts_whose_sign_they_agree_on": 4, "shifts_whose_sign_they_disagree_on": 0, "their_mean_span": "0.08 eV, or 5% of the shifts' mean size"}, "clean_face's_top_atoms'_binding_energies_in_r²SCAN_eV": ["O bonded to H and 2 Al, 0.0 Å deep: 535.89", "O bonded to 4 Al, 2.2 Å deep: 534.48"], "structure": {"about": "In Å, with z along the outward normal. The atoms with lines are numbered, and the rest of the species and the slab's nearest atoms follow.", "cell_ang": [[12.576, 0.0, 0.0], [-6.288, 10.891, 0.0], [0.0, 0.0, 20.0]], "atoms": ["Ga1 0.00 0.00 0.00", "C2 -0.06 0.24 1.94", "O3 -0.33 1.82 -0.73", "O4 1.53 -0.45 -0.83", "H 0.73 0.93 2.26", "H 0.11 -0.71 2.45", "H -1.02 0.63 2.27", "H -0.29 2.45 -0.01", "Al 2.64 0.65 -1.68", "O -1.36 -0.92 -0.79", "Al 1.76 -1.91 -2.00", "Al -1.87 2.25 -1.73", "Al 0.92 2.76 -2.10", "H 0.89 -2.72 0.05", "O 2.94 -0.77 -2.96", "O 0.65 4.20 -0.80", "O 3.14 -2.48 -0.80", "O 2.24 2.20 -0.81", "O -0.70 3.19 -2.94", "O 0.59 -2.91 -0.84", "H 1.16 3.91 -0.04", "H -2.73 0.91 0.07", "O 1.26 1.16 -2.96", "H 3.85 -1.82 -0.72", "O -1.54 0.80 -2.93", "O -2.23 3.76 -0.80", "O 0.18 -1.49 -2.96", "O -2.99 1.13 -0.83", "O 4.20 0.21 -0.87", "H -1.51 4.41 -0.79", "H 4.34 0.37 0.06"]}, "run_times": ["the ground state of a slab in VASP, in PBEsol and then r²SCAN and then HSE06, with its answer to a field (157 atoms): 1,595 s on 16 vCPUs (AMD EPYC).", "a core hole of a slab in VASP, in PBEsol and then r²SCAN and then HSE06, 4 runs (157 atoms): 751 to 914 s each on 16 vCPUs (AMD EPYC, Intel Xeon)."]}